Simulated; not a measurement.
{"series": "Selective deposition: each precursor, with no inhibitor, on two surfaces. The first is bare Ru(0001), and the second is β-Si₃N₄(0001) with 6.0 Cl and 6.0 NH per nm²", "what_changes": "the precursor", "about": "These values are gathered from the members' own records, and the series may have further members that aren't given here. A pair of members is compared in the methods that have both. The methods disagree on it if two put it in opposite orders, each by more than any stated margin, and it's otherwise too close to tell if one is within that margin. Signs are counted likewise. A percentage is null where the mean size is within the margin. Agreement between methods doesn't show that they're right.", "quantities": [{"quantity": "log₁₀ of the precursor's uptake on the first surface over that on the second, at 250 °C"}, {"quantity": "the precursor's binding energy on the first clean surface less that on the second, in eV, which is negative where the first binds it more strongly", "methods_and_checks": ["Plane-wave PAW DFT, on periodic slabs. Learned potentials quenched any glass and proposed the poses and paths, and r²SCAN+rVV10 refined the lowest, so it gives the structures, bond lengths and charges. The other functionals' energies are single points on those structures, with hybrids only where the slab has a gap. A lower pose or path may exist, and only a few sorts of first reaction were searched. This method's transition states missed our check against measurements: r²SCAN+rVV10 put 18 of 19, mostly of small molecules on silicon and metals, lower against the gas than experiments do, and was off by 0.38 eV on average (76% of their mean size, or 3.7 decades in a rate at 250 °C), and rev-vdW-DF2 by 0.30 eV (59%). A second check judged r²SCAN+rVV10's mean errors by pass marks that we fixed beforehand. Its measurements are mostly of small molecules, and its desorptions mostly of weakly bound ones, near 200 K. The 55 free-energy barriers to desorption from metals were 22% off, mostly too high, which passes, but is no better than guessing one value for all (rev-vdW-DF2 was 30% off, mostly too low, and misses). Without Au and Ag r²SCAN+rVV10's error is 32%, which would miss. The 31 on bare oxides and graphite were 18% off, which passes (rev-vdW-DF2 was 29% off, and misses). The 20 prefactors of desorption were 1.5 decades off, mostly too high, which only just passes, but is no better than guessing one value for all. The 16 free-energy barriers to a first reaction on metals were 26% off, mostly too low, which misses (rev-vdW-DF2 was 26% off, mostly too low, and misses). The 14 free-energy barriers to a layer's decomposition on metals were 51% off, mostly too high, which misses, and is no better than guessing one value for all (rev-vdW-DF2 was 50% off, and misses). The worst was four times too high, in a perfect layer that left its fragments no free site, and 3 more layers gave no value. The 10 chances that a precursor reacts at a collision were 4.2 decades off, too high in 8, which misses, and is no better than guessing one value for all (rev-vdW-DF2 was 4.0 decades off, too high in 8, and misses). About half of those references are our estimates from the dose that saturates a face, whereas the calculation is for its best site. The 12 chances that H₂ or CH₄ reacts at a collision with a metal were 1.6 decades off, too high in 12, which passes (rev-vdW-DF2 was 1.0 decades off, too high in 10, and passes). The 43 full layers' densities were 27% off, which misses. On metals the outcome was right for 42 of 43 molecules that react on heating, and 18 of 27 that leave whole, which misses. Another 5 of its slowest cases hadn't ended. No rate was checked for a precursor of Mo, Ru or Hf, on a native oxide, or for any precursor on a layer. These are calculated steps on ideal slabs, and no forecast of whether or where a film grows, even where the methods agree. A rule that we built on such steps called 22 of 50 published cases of selective deposition rightly (44%), where always saying “no selectivity” gets 25."], "members": [{"member": "Ru(EtCp)₂ [bis(ethylcyclopentadienyl)ruthenium]", "note": "Its binding on Ru(0001) has these doubts. The bound molecule comes within 2.3 Å of its periodic image, so its energy includes that contact. The bound molecule has a bond far longer than in the gas (Ru–C, by 114%), so it's only loosely called whole. Its binding, and the barriers that count from it, are those of a molecule that has already opened or partly come apart.", "r²SCAN+rVV10": -2.59, "rev-vdW-DF2": -2.17, "optB88-vdW": -1.85}, {"member": "Ru(dmbd)(CO)₃ [tricarbonyl(2,3-dimethylbutadiene)ruthenium]", "r²SCAN+rVV10": -3.67, "rev-vdW-DF2": -3.09, "optB88-vdW": -2.61}, {"member": "Ru(tmm)(CO)₃ [tricarbonyl(trimethylenemethane)ruthenium]", "note": "Its binding on Ru(0001) has these doubts. The bound molecule has a bond far longer than in the gas (Ru–C, by 61%), so it's only loosely called whole. Its binding, and the barriers that count from it, are those of a molecule that has already opened or partly come apart.", "r²SCAN+rVV10": -3.8, "rev-vdW-DF2": -3.21, "optB88-vdW": -2.72}, {"member": "RuO₄ [ruthenium tetroxide]", "note": "Its binding on Ru(0001) has these doubts. The search for poses also met a reacted state (RuO₄ → RuO₂* + O* + O*) at about -6.7 eV in r²SCAN+rVV10, below the bound molecule and every product on the surface that is given. No path to it is given, so the molecule may be held more firmly than these values and rates suggest. One of its paths starts from a minimum at about -5.3 eV in r²SCAN+rVV10, which lies below the bound molecule but wasn't counted as whole. A molecule that settles there is held more firmly, and may face higher barriers, than is given.", "r²SCAN+rVV10": -4.48, "rev-vdW-DF2": -3.87, "optB88-vdW": -3.83}]}]}